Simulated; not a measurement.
{"formula": "La3Ti3O8Se2", "space_group": "P2_1/m", "property": "orbital make-up of the electronic states", "method": {"name": "r²SCAN+U (U = 1.4 eV on Ti), with Löwdin's projections of the states", "program": "our DFT code", "known_error": "In our tests on eleven compounds of Cr to Ni, VASP's U, which acts on other orbitals than our DFT code's, gave the d states 1 to 9 points more of the valence edge, in one made the lowest empty state another band's, and moved the d states' centre up by up to 0.4 eV and the anion's p down by up to 0.6 in the five where those were compared, while another choice of orbitals often changes a share by 10 to 60% of itself."}, "notes": ["Our DFT code projects the states on free atoms' orbitals, made orthogonal by Löwdin's method, and our own script averages over energy, so counts and shares are approximate.", "A shell's centre is the mean energy of the middle 80% of its filled states, over all its element's atoms, and its marks are the means around their 10% and 90% points. Its count includes its share of the bonds, so a formally empty shell has one too.", "What a shell has below the lowest energy that is counted, as in the 2s bands of N, O and F, is left out, so its count can be short.", "Energies are from the valence-band top, and states are counted down to −12 eV. A shell may have gaps between its marks, so its centre is a mean and needn't be a level. Weight in a distant band can pull a mark far out, and the centre too.", "The U lowers the filled states of the shell that it acts on and raises the empty ones, so these figures depend on its size.", "The shares of the highest filled and the lowest empty state are means over any states that are degenerate with them. Those within 0.3 eV can differ, since a flatter band nearby can outweigh that state.", "The rest of the states lies in shells that aren't named, such as most elements' outer s, or in no orbital, as between the atoms. Most metals' empty p shells aren't projected on, so their neighbours' counts and shares take in part of that weight.", "The d shell of La is wide enough to take in part of the neighbours' states, so its weight in the filled states can be too high.", "The f shell of La is empty in the free atom, so its count is mixed in from other states, and its weight in the filled states depends much on the projection.", "r²SCAN puts the empty f levels of La too low, so their share of the lowest empty states can be too high.", "These states are calculated without spin–orbit coupling, which would split Se 4p.", "The remaining notes are on the crystal's structure and ground state.", "r²SCAN+U can choose the wrong magnetic order, or give one to a crystal that really has none.", "A U can give moments to a compound with one d electron that really has none, as it does the metal SrVO₃, and VO₂, whose ions really pair."], "caution": "The crystal's structure or ground state is in some doubt; see the notes after the results.", "structure": {"cell": {"a": 9.955, "b": 3.976, "c": 13.831, "beta": 110.99}, "sites": [["La", "2e", 0.1142, 0.25, 0.1648], ["La", "2e", 0.1819, 0.25, 0.591], ["La", "2e", 0.3293, 0.25, 0.917], ["Ti", "2e", 0.4526, 0.25, 0.4056], ["Ti", "2e", 0.5488, 0.25, 0.2305], ["Ti", "2e", 0.7818, 0.25, 0.5992], ["O", "2e", 0.2524, 0.25, 0.422], ["O", "2e", 0.3795, 0.25, 0.2512], ["O", "2e", 0.4063, 0.25, 0.7652], ["O", "2e", 0.5276, 0.25, 0.087], ["O", "2e", 0.5705, 0.25, 0.5646], ["O", "2e", 0.64, 0.25, 0.383], ["O", "2e", 0.8565, 0.25, 0.7374], ["O", "2e", 0.9108, 0.25, 0.5311], ["Se", "2e", 0.8211, 0.25, 0.9806], ["Se", "2e", 0.8633, 0.25, 0.2528]], "relaxed_in": "r²SCAN+U (U = 1.4 eV on Ti)", "starting_structure": "a guess, made by putting other elements into another crystal's structure, and relaxing or resizing it with learned potentials"}, "values": {"filled_shells": {"La 5d": {"electrons_per_atom": 1.2, "centre_eV": -4.1, "lower_mark_eV": -5.9, "upper_mark_eV": -1.9}, "La 4f": {"electrons_per_atom": 0.2, "centre_eV": -3.29, "lower_mark_eV": -5.4, "upper_mark_eV": -1.6}, "Ti 3d": {"electrons_per_atom": 2.0, "centre_eV": -4.96, "lower_mark_eV": -6.5, "upper_mark_eV": -0.8}, "O 2p": {"electrons_per_atom": 4.8, "centre_eV": -4.79, "lower_mark_eV": -6.3, "upper_mark_eV": -3.3}, "Se 4p": {"electrons_per_atom": 4.7, "centre_eV": -2.25, "lower_mark_eV": -3.6, "upper_mark_eV": -1.6}}, "shares_within_0.3_eV_of_the_valence_band_top_percent": {"Ti 3d": 84, "O 2p": 13, "La 5d": 1, "the rest": 1}, "shares_within_0.3_eV_of_the_conduction_band_bottom_percent": {"Ti 3d": 83, "O 2p": 8, "La 5d": 4, "La 4f": 3, "the rest": 2}, "shares_of_the_highest_filled_state_percent": {"Ti 3d": 84, "O 2p": 13, "La 5d": 1, "the rest": 1}, "shares_of_the_lowest_empty_state_percent": {"Ti 3d": 80, "O 2p": 8, "La 5d": 7, "La 4f": 4, "the rest": 1}}, "ground_state": {"method": "r²SCAN+U", "program": "our DFT code", "energy_above_hull_meV_per_atom": 0, "magnetic_order": "antiferromagnetic"}, "notes_on_the_results": {"notes": ["The remaining notes are on the crystal's structure and ground state.", "The electrons with a U may settle in several states, and this is the lowest that a search found in this cell."]}, "run_times": {"this_property": ["Our DFT code, r²SCAN+U single point with density of states (64 atoms, 36 k-points, 210-point k-mesh for the density of states, spin-polarised): 50 min on 16 vCPUs (Intel Xeon)."]}}